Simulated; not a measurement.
{"formula": "La2CoSe", "space_group": "Cmcm", "property": "Bader charges", "method": {"name": "r²SCAN+rVV10, with Bader's analysis of the density", "program": "our DFT code", "known_error": "In our tests on over 100 crystals, our DFT code's and VASP's mean charges of an element differed by 0.01 e in the median, and by about 0.3 e at most, in perchlorates, where our DFT code's match a calculation with all the electrons."}, "notes": ["Sites are numbered by element in the order of the structure's list, and are given only where an element's atoms differ by 0.05 e or more.", "A Bader charge is not an oxidation state: in a salt it's usually smaller, and in an alloy it also counts how the atoms share the space.", "Our own script averages the atoms' charges, and gives any maximum of the density on a bond between two like atoms of a non-metal or metalloid to those atoms.", "Electrons between the atoms, as in an electride, count as an atom's unless the density has a maximum there.", "The remaining notes are on the crystal's structure and ground state.", "r²SCAN+rVV10 can give a metal moments that are too large, or that the real one lacks, and can choose the wrong order."], "caution": "The crystal's structure or ground state is in some doubt; see the notes after the results.", "values": {"mean_charges_e": {"La": 1.35, "Co": -1.15, "Se": -1.54}, "charges_of_unlike_sites_e": {"La1": 1.25, "La2": 1.44}, "mean_basin_volumes_Å3": {"La": 25.9, "Co": 25.3, "Se": 32.1}}, "structure": {"cell": {"a": 4.255, "b": 24.508, "c": 4.186}, "sites": [["La", "4c", 0, 0.0638, 0.25], ["La", "4c", 0, 0.313, 0.25], ["Co", "4c", 0, 0.48, 0.25], ["Se", "4c", 0, 0.1897, 0.25]], "relaxed_in": "r²SCAN+rVV10", "starting_structure": "a calculated one from the Alexandria database"}, "ground_state": {"method": "r²SCAN+rVV10", "program": "our DFT code", "energy_above_hull_meV_per_atom": 98, "magnetic_order": "antiferromagnetic"}, "notes_on_the_results": {"notes": ["The remaining notes are on the crystal's structure and ground state.", "In its magnetic order, a distortion shifts atoms by up to 0.01 Å, which is averaged out in the structure that is given."]}, "run_times": {"this_property": ["Our DFT code, r²SCAN+rVV10 single point with Bader charges (16 atoms, 210 k-points, spin-polarised): 89 s on 16 vCPUs (AMD EPYC)."]}}